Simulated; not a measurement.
{"formula": "La3Ga5O12", "space_group": "Ia-3d", "property": "effective masses", "method": {"name": "r²SCAN without spin–orbit coupling or phonons, as the bare bands' conductivity masses, averaged over each edge's carriers at 300 K", "program": "The DFT code and BoltzTraP2 26.3.1"}, "notes": ["The distance to the next band is the least at one k-point, among the states within 0.1 eV of the edge.", "A density-of-states mass gives the effective density of states at 300 K, and can lie under the conductivity mass where a band isn't parabolic.", "The remaining notes are on the crystal's structure and ground state.", "The gap in r²SCAN is typically 20 to 30% too narrow, by our tests."], "caution": "Some of these results are doubtful; see the notes after them.", "structure": {"cell": {"a": 12.662}, "sites": [["La", "24c", 0.125, 0, 0.25], ["Ga", "16a", 0, 0, 0], ["Ga", "24d", 0.375, 0, 0.25], ["O", "96h", 0.0314, 0.0497, 0.6478]], "relaxed_in": "r²SCAN", "starting_structure": "a calculated one from the Materials Project"}, "values": {"electron_mass_mₑ": 0.36, "electron_density_of_states_mass_mₑ": 0.35, "effective_density_of_conduction_states_at_300_K_per_cm3": 5.2e+18, "conduction_bottom_at": "Γ", "distance_to_the_next_conduction_band_eV": 0.89, "hole_mass_mₑ": 4.2, "hole_density_of_states_mass_mₑ": 3.4, "effective_density_of_valence_states_at_300_K_per_cm3": 1.6e+20, "valence_top_at": "Γ", "distance_to_the_next_valence_band_eV": 0.01}, "ground_state": {"method": "r²SCAN", "program": "dft", "energy_above_hull_meV_per_atom": 0, "magnetic_order": "none"}, "notes_on_the_results": {"on_the_method": {"known_error": "We have no test on bands as narrow as its holes', whose masses depend strongly on the functional, and whose real carriers often hop as small polarons, while in our tests the electrons' masses of 12 semiconductors were 8% off HSE06's."}}, "run_times": {"this_property": ["r²SCAN single point with band energies, 7 runs (80 atoms, 3×3×3 k-mesh): from 49 s (bands at 11 k-points) to 18 min (bands at 320 k-points) on 16 vCPUs, summing to 42 min.", "BoltzTraP2, band interpolation and Boltzmann transport (80 atoms, 17 bands, 89 irreducible k-points): 4 s on 4 vCPUs (AMD EPYC).", "Together these used 11 vCPU-hours."]}}